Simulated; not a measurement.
{"title": "On bare wurtzite ZnO(10-10), Ga(CH₃)₃ converts the oxide: one Zn atom leaves with CH₃ ligands, and the rest of the reagent stays", "sort": "conversion", "process": "A model of a step in thermal atomic layer etching. Materials and reagents are varied systematically, so this pair needn't be a known or workable etch.", "surface": "bare wurtzite ZnO(10-10). The reacting atom is one of the top Zn atoms, chosen for its low coordination. It starts with 3 O as neighbours.", "notation": "Each energy is that of its equation's right side less the left, so it's negative where energy is released. What isn't in square brackets is a gas.", "series": [{"series": "On oxides, Ga(CH₃)₃ converts the oxide: a metal atom leaves with CH₃ ligands, and the rest of the reagent stays", "what_changes": "the surface", "here": "bare wurtzite ZnO(10-10)"}, {"series": "On bare wurtzite ZnO(10-10), M(CH₃)₃ converts the oxide: one Zn atom leaves with CH₃ ligands, and the rest of the reagent stays", "what_changes": "the central atom M", "here": "Ga"}], "method": {"slab": "The slab was cut from the bulk crystal, with 4 bilayers, of which the lowest 2 are held. Its back is bare and relaxed. For this record DFT relaxed all but the 64 held atoms of the slab's 128 (Zn₆₄O₆₄), in a periodic cell of 12.23 by 12.23 Å at 116° (1.34 nm²) that is 30 Å high.", "dft": "Plane-wave PAW DFT in our DFT code, with a cutoff of 570 eV (around which the plane waves fade out), the Γ point alone, Gaussian smearing of 0.02 eV and a dipole correction. Each gas is one molecule in a box, at the same cutoff. Structures were converged on r²SCAN+rVV10's own forces, to 0.03 eV/Å unless a doubt says otherwise, by our optimiser, in which a learned potential only chooses the next point. Each energy is then a single point with a search for lower electronic states, magnetic ones included. The values in HSE06-D3(BJ), rev-vdW-DF2, RPBE and ωB97M-V are such single points on r²SCAN+rVV10's structures, and not those methods' own minima or saddles. RPBE has no dispersion term, so can put a state that dispersion binds, as it does a large adsorbed molecule, far too high.", "search": "Each changed surface was searched with the potential PET-MAD-S 1.6, learned from r²SCAN without spin, with D3(BJ) added, in 432 relaxations from random starts, short hot dynamics, ligands placed anew and hops of anions. Only forms in which every ligand is whole and bonded to some metal atom or the new centre, and no other metal atom has moved by over 1.6 Å, were counted. Those counts include a deeper search, from new starts and with more moves of anions, for the surface with 1 Ga in place of its Zn atom, and 1 CH₃ adsorbed. Molecules' shapes and spins were searched with the learned potential OrbMol-v2. DFT relaxed the lowest one or few of each, and its own lowest is given. A lower form may exist."}, "known_errors": ["This sort of step hasn't been checked against measurements on surfaces.", "A search with twice the effort and another seed led DFT to a form of one of the changed surfaces over 0.1 eV lower in 11 of 46 repeated cases (by up to 1.33 eV). Those repeats were made without any deeper search. On halides, slabs with 1.5 to 2.1 times the atoms changed 12 cases' energies by 0.076 eV on average (2.1% of their mean size), and by at most 0.22. VASP, on the same structures and where it found the same total moments, changed 26 cases' energies by 0.035 eV on average (1.3% of their mean size), and by at most 0.18. A finer k-mesh changed 24 cases' energies by 0.007 eV on average (0.2% of their mean size), and by at most 0.08.", "With two or more ligands on the atom, one search alone can miss a far lower form. ", "Molecules and crystals passed our check of the changes between like cases, against measured or tabulated enthalpies, which include the vibrations that these energies lack. r²SCAN+rVV10's mean errors, with their shares of the enthalpies' mean size, were 0.17 eV (5%) for 19 sublimations of halides, 0.10 eV (9%) for 13 gaseous dimers and adducts, 0.31 eV (33%) for 9 gas reactions that each exchange two to four F for Cl (half of it from InF₃ alone) and 0.33 eV (35%) for 4 reactions that form gaseous acetylacetonates. In the first two groups its values mostly lie above the enthalpies. On r²SCAN+rVV10's structures the four shares were 4, 8, 50 and 52% in HSE06-D3(BJ); 11, 10, 39 and 46% in rev-vdW-DF2; 43, 42, 41 and 53% in RPBE; 4, 5, 35 and 24% in ωB97M-V.", "Energies are electronic ones, extrapolated to no smearing, with no zero-point, thermal or entropy terms and no spin–orbit coupling. They hold for this slab and coverage, and the slab's size wasn't varied for this case.", "These are differences between minima. No barrier was calculated, nor any decomposition of the ligands, and each gas is the one written molecule, though some would condense or form larger ones.", "A conversion counts from the free reagent and the bare surface, so it includes the binding of all that stays. The merely adsorbed reagent may lie far lower, so a negative value doesn't show that the oxide is etched."], "values": [{"quantity": "energy of the conversion", "definition": "[the starting surface] + Ga(CH₃)₃ → [the surface with 1 Ga in place of its Zn atom, and 1 CH₃ adsorbed] + Zn(CH₃)₂", "eV": {"r²SCAN+rVV10": -1.07, "HSE06-D3(BJ)": -1.07, "rev-vdW-DF2": -1.12, "RPBE": -0.94, "ωB97M-V": -1.1}, "agreement": "The 4 methods with dispersion agree on the sign, and span 0.05 eV, or 5% of r²SCAN+rVV10's value. RPBE, without dispersion, has the same sign as r²SCAN+rVV10."}], "states": {"about": "All of these are r²SCAN+rVV10's, unless a key names another method. An atom's number is its place in the cell, and a bonded neighbour is any atom within about 1.3 times the sum of the covalent radii. A slab's gap and edges are those of the whole thin slab at its k-points, surface states and underside included, so they aren't the material's own. Where a molecule has no bound empty level, its LUMO is a state of its box. The dipole is the whole cell's, and is positive where its positive end is on top. Numbers differ from state to state. Positions are those of the reacting atom, its ligands and their bonded neighbours, or of the atoms around a vacancy, with the vacuum along +z.", "each": [{"state": "the starting surface", "formula": "Zn₆₄O₆₄", "bonded_neighbours_Å": {"Zn115": "O123 1.84, O107 1.91, O110 1.91"}, "bonds_that_tie_it_to_the_surface_Å": {"Zn115": [1.84, 1.91, 1.91]}, "bader_charges_e": {"Zn115": 1.25}, "gap_eV": {"r²SCAN+rVV10": 1.26, "HSE06-D3(BJ)": 2.55}, "band_edges_from_the_vacuum_eV": {"r²SCAN+rVV10": {"highest_filled": -5.91, "lowest_empty": -4.65}, "HSE06-D3(BJ)": {"highest_filled": -6.72, "lowest_empty": -4.17}}, "dipole_e_Å": -0.02, "positions_Å": "O107 -3.77 9.94 14.35; O110 -5.47 7.20 14.35; Zn115 -3.92 8.13 14.97; O123 -2.39 7.18 15.32"}, {"state": "Ga(CH₃)₃", "formula": "GaC₃H₉", "bonded_neighbours_Å": {"Ga1": "C2 1.96, C10 1.96, C6 1.96"}, "bader_charges_e": {"Ga1": 1.31, "C10": -0.41}}, {"state": "the surface with 1 Ga in place of its Zn atom, and 1 CH₃ adsorbed", "formula": "GaZn₆₃CH₃O₆₄", "bonded_neighbours_Å": {"Ga128": "O122 1.83, O107 1.95, O110 1.95, C129 1.95"}, "bonds_that_tie_it_to_the_surface_Å": {"Ga128": [1.83, 1.95, 1.95]}, "ligands'_bonds_to_metal_atoms_Å": ["CH₃: C129–Ga128 1.95"], "bader_charges_e": {"Ga128": 1.7, "C129": -0.4, "sum over the ligands": -0.36}, "gap_eV": {"r²SCAN+rVV10": 1.3, "HSE06-D3(BJ)": 2.59}, "band_edges_from_the_vacuum_eV": {"r²SCAN+rVV10": {"highest_filled": -5.88, "lowest_empty": -4.58}, "HSE06-D3(BJ)": {"highest_filled": -6.74, "lowest_empty": -4.14}}, "dipole_e_Å": 0.01, "positions_Å": "O107 -3.80 9.83 14.40; O110 -5.39 7.26 14.40; O122 -2.53 7.26 15.15; Ga128 -4.06 8.21 15.45; C129 -4.64 8.57 17.28; H130 -4.34 7.74 17.93; H131 -4.17 9.48 17.65; H132 -5.72 8.71 17.32"}, {"state": "Zn(CH₃)₂", "formula": "ZnC₂H₆", "bonded_neighbours_Å": {"Zn1": "C2 1.91, C6 1.91"}, "bader_charges_e": {"Zn1": 0.8, "C2": -0.37, "C6": -0.37}, "homo_lumo_gap_eV": {"r²SCAN+rVV10": 5.96, "HSE06-D3(BJ)": 6.22}, "positions_Å": "Zn1 8.98 8.11 7.89; C2 10.81 7.90 8.39; H3 11.04 8.45 9.31; H4 11.06 6.85 8.56; H5 11.48 8.27 7.61; C6 7.14 8.33 7.39; H7 6.75 7.42 6.91; H8 6.52 8.53 8.26; H9 7.02 9.15 6.69"}]}, "run_times": ["r²SCAN+rVV10 relaxation in our DFT code, with the learned potential PET-MAD choosing the steps, 2 runs (128 to 132 atoms): 30 to 43 s each on 16 vCPUs (AMD EPYC).", "r²SCAN+rVV10 single point in our DFT code, with a search for lower electronic states, 2 runs (128 to 132 atoms): 71 to 80 s each on 16 vCPUs (AMD EPYC).", "search for low forms with the learned potential PET-MAD and D3(BJ), 3 runs (129 to 132 atoms): 1,273 to 2,306 s each on 16 vCPUs (AMD EPYC).", "search for low forms with the learned potential PET-MAD and D3(BJ), 2 runs (128 to 129 atoms): 1,570 to 2,413 s each on 32 vCPUs (AMD EPYC).", "rev-vdW-DF2 single point in our DFT code, with a search for lower electronic states, 2 runs (128 to 132 atoms): 40 to 92 s each on 16 vCPUs (AMD EPYC).", "RPBE single point in our DFT code, with a search for lower electronic states, 2 runs (128 to 132 atoms): 31 to 64 s each on 16 vCPUs (AMD EPYC).", "HSE06-D3(BJ) single point in our DFT code, with a search for lower electronic states, 2 runs (128 to 132 atoms): 13 to 17 s each on one H200.", "ωB97M-V single point in our DFT code, with a search for lower electronic states (128 atoms): 30 s on one H100.", "search for a molecule's low forms with the learned potential OrbMol-v2, 2 runs (9 to 13 atoms): 13 to 24 s each on 8 vCPUs (AMD EPYC, Intel Xeon).", "r²SCAN+rVV10 relaxation of a molecule in our DFT code, with the learned potential OrbMol-v2 choosing the steps, 2 runs (9 to 13 atoms): 18 to 20 s each on 16 vCPUs (AMD EPYC).", "r²SCAN+rVV10 single point of a molecule in our DFT code, with a search for lower electronic states, 2 runs (9 to 13 atoms): 43 to 48 s each on 8 vCPUs (AMD EPYC).", "rev-vdW-DF2 single point of a molecule in our DFT code, with a search for lower electronic states, 2 runs (9 to 13 atoms): 28 s each on 8 vCPUs (AMD EPYC).", "RPBE single point of a molecule in our DFT code, with a search for lower electronic states, 2 runs (9 to 13 atoms): 14 to 15 s each on 8 vCPUs (AMD EPYC).", "HSE06-D3(BJ) single point of a molecule in our DFT code, with a search for lower electronic states (13 atoms): 14 s on one H200.", "ωB97M-V single point of a molecule in our DFT code, with a search for lower electronic states, 2 runs (9 to 13 atoms): 18 to 19 s each on one H200.", "ωB97M-V single point in our DFT code, with a search for lower electronic states (132 atoms): 36 s on one H200.", "HSE06-D3(BJ) single point of a molecule in our DFT code, with a search for lower electronic states (9 atoms): 36 s on 8 vCPUs (AMD EPYC).", "a run of our DFT code that needed more memory (9 atoms): 50 s on 8 vCPUs (AMD EPYC)."]}